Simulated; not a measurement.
{"formula": "ZnInF3", "space_group": "Pm-3m", "property": "phonon spectrum", "method": {"name": "harmonic phonons by finite displacements in r²SCAN", "program": "The DFT code for the forces and phonopy 4.13 for the interpolation, with our own scripts for the force constants and sums", "known_error": "In our tests of r²SCAN on insulators without moments, the highest optical frequency at Γ, without any longitudinal shift, was typically 1.3% from the measured one (91 crystals) and the entropy at 298 K 1.2% (62), with nine in ten within about 6 and 4%, but one soft polar mode was 30% too low."}, "notes": ["The force constants are from frozen waves at 10 distinct wavevectors, on a superlattice that is at least 16 Å across.", "The LO–TO splitting is from Born charges and ε∞ found by perturbation theory with r²SCAN.", "The optical frequencies at Γ are without the shift of the longitudinal modes.", "The sums over the modes are given whether or not the crystal survives to each temperature, and leave out anharmonicity and thermal expansion.", "An instability between the calculated wavevectors could be missed, as could a weak one to a uniform strain.", "The Debye temperature is that of a Debye spectrum with the same mean frequency, and can lie far from the usual one, which rests on the sound waves.", "The dispersion's lines are in the reciprocal axes of the conventional cell, and run from Γ up to the wave that doubles the primitive cell. A point with * is interpolated, which is least sure for the lowest branches, and can make a real mode imaginary. At ζ = 0 the longitudinal modes have their shift for that direction.", "The remaining notes are on the crystal's structure and ground state.", "The gap of a halide in r²SCAN is typically 25 to 35% too narrow, by our tests."], "caution": "Some of these results are doubtful; see the notes after them.", "values": {"has_imaginary_modes": null, "highest_frequency_cm-1": 477, "optical_frequencies_at_gamma_cm-1": [7, 7, 7, 141, 141, 141, 154, 154, 154, 360, 360, 360], "highest_longitudinal_frequency_at_gamma_cm-1": 406, "frequencies_at_zone_boundary_cm-1": {"X": [34, 34, 90, 90, 100, 139, 139, 155, 164, 164, 178, 297, 359, 359, 370], "M": [36, 47, 47, 92, 114, 124, 124, 165, 165, 217, 217, 221, 254, 354, 438], "R": [53, 53, 53, 89, 89, 89, 146, 146, 146, 214, 214, 214, 221, 221, 477]}, "dispersion_cm-1": {"(ζ, 0, 0)": {"ζ = 0": [0, 0, 0, 7, 7, 99, 141, 141, 154, 154, 154, 271, 360, 360, 406], "ζ = 1/8*": [14, 14, 33, 33, 45, 112, 141, 141, 154, 155, 155, 273, 360, 360, 403], "ζ = 1/4": [25, 25, 62, 62, 76, 141, 141, 142, 155, 158, 158, 279, 359, 359, 393], "ζ = 3/8*": [32, 32, 82, 82, 93, 140, 140, 155, 162, 162, 168, 289, 359, 359, 378], "ζ = 1/2": [34, 34, 90, 90, 100, 139, 139, 155, 164, 164, 178, 297, 359, 359, 370]}, "(ζ, ζ, 0)": {"ζ = 0": [0, 0, 0, 7, 7, 99, 141, 141, 154, 154, 154, 271, 360, 360, 406], "ζ = 1/8*": [19, 20, 46, 46, 61, 107, 142, 148, 154, 156, 160, 276, 345, 360, 410], "ζ = 1/4": [32, 33, 73, 76, 84, 138, 142, 149, 160, 167, 176, 274, 306, 358, 420], "ζ = 3/8*": [36, 40, 63, 89, 107, 126, 137, 159, 163, 197, 202, 254, 263, 355, 433], "ζ = 1/2": [36, 47, 47, 92, 114, 124, 124, 165, 165, 217, 217, 221, 254, 354, 438]}, "(ζ, ζ, ζ)": {"ζ = 0": [0, 0, 0, 7, 7, 99, 141, 141, 154, 154, 154, 271, 360, 360, 406], "ζ = 1/8*": [24, 24, 56, 56, 68, 107, 146, 152, 152, 160, 160, 276, 345, 345, 417], "ζ = 1/4": [39, 39, 63, 91, 91, 127, 160, 160, 160, 174, 174, 255, 304, 304, 446], "ζ = 3/8*": [50, 50, 54, 101, 101, 101, 151, 151, 188, 198, 198, 207, 252, 252, 469], "ζ = 1/2": [53, 53, 53, 89, 89, 89, 146, 146, 146, 214, 214, 214, 221, 221, 477]}}, "density_of_states": {"bin_width_cm-1": 25, "percent_of_modes": [1, 12, 8, 7, 8, 10, 18, 6, 4, 3, 5, 4, 2, 3, 3, 0, 2, 3, 2, 0]}, "mean_frequency_cm-1": 173, "mean_frequency_by_element_cm-1": {"Zn": 175, "In": 57, "F": 211}, "debye_temperature_of_the_mean_frequency_K": 332, "widest_gap_cm-1": 10, "branch_groups": [{"branches": 14, "range_cm-1": [0, 360], "kinetic_energy_percent": {"F": 58, "In": 21, "Zn": 21}}, {"branches": 1, "range_cm-1": [370, 477], "kinetic_energy_percent": {"F": 94}}], "zero_point_energy_meV_per_atom": 32.1, "vibrational_free_energy_meV_per_atom": {"50 K": 31, "100 K": 26, "200 K": 4, "298 K": -29, "600 K": -171, "1000 K": -418}, "vibrational_entropy_J_per_K_mol_atoms": {"50 K": 5.8, "100 K": 14.2, "200 K": 27.2, "298 K": 36.1, "600 K": 52.9, "1000 K": 65.5}, "isochoric_heat_capacity_J_per_K_mol_atoms": {"50 K": 8.6, "100 K": 15.7, "200 K": 21.4, "298 K": 23.1, "600 K": 24.5, "1000 K": 24.8}, "isochoric_specific_heat_at_298_K_J_per_g_K": 0.487, "mean_on_site_force_constant_N_per_m": {"Zn": 139, "In": 33, "F": 63}, "rms_displacement_along_one_axis_at_298_K_Å": null, "rms_displacement_along_one_axis_at_0_K_Å": null}, "structure": {"cell": {"a": 4.116}, "sites": [["Zn", "1a", 0, 0, 0], ["In", "1b", 0.5, 0.5, 0.5], ["F", "3d", 0.5, 0, 0]], "relaxed_in": "r²SCAN", "starting_structure": "a calculated one from the Alexandria database"}, "ground_state": {"method": "r²SCAN", "program": "dft", "energy_above_hull_meV_per_atom": 68, "magnetic_order": "none"}, "notes_on_the_results": {"notes": ["The mode of 7 cm⁻¹ at Γ is within the calculation's noise of zero, and so might be imaginary.", "The zone's boundary is listed only where a wave doubles the cell. The softest mode there has 98% of its kinetic energy on In, and moves the atoms mostly across the wavevector. In moves furthest.", "A mode at Γ or on the zone's boundary is too soft, beside the calculation's noise, to be sure of its frequency or that it's real, so the displacements are unsettled and may be far off, and the sums at 50 to 200 K are less sure than the rest."]}, "run_times": {"this_property": ["r²SCAN single point, 10 runs: from 3 s (5 atoms, 256 k-points) to 34 s (10 atoms, 128 k-points) on 4 vCPUs, summing to 3.0 min.", "r²SCAN single point, 15 runs (20 atoms, 64 k-points): 6 to 22 s each on 16 vCPUs, summing to 3.1 min.", "r²SCAN DFPT permittivity and Born charges with their ground state (5 atoms, 128 k-points, further k-points of its own for the field's response): 25 s on 4 vCPUs (Intel Xeon).", "phonopy, phonon spectrum and thermal properties from given force constants (5 atoms): 2 s on 4 vCPUs (AMD EPYC).", "phonopy, phonon density of states from given force constants (5 atoms): 3 s on 4 vCPUs (AMD EPYC).", "phonopy, phonon dispersion from given force constants (5 atoms): 2 s on 4 vCPUs (AMD EPYC).", "Together these used 64 vCPU-minutes."]}}